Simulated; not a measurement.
{"formula": "Mg(VO)2(PO4)2", "space_group": "P2_1/c", "property": "infrared spectrum", "method": {"name": "r²SCAN+U (U = 1 eV on V), from the harmonic vibrations at Γ and the Born charges, with those charges from Berry phases, and with the electronic permittivity in HSE06", "program": "dft", "known_error": "In our tests of r²SCAN on 200 measured infrared and Raman lines of 41 crystals, half of the frequencies were within 1.6% and nine in ten within 7%, soft ones worst, but no intensity was compared with a measurement; none of those tests was on a magnet."}, "notes": ["In our tests HSE06's electronic permittivity was 5% below the measured one in MnO, and 7 to 25% below PBEsol+U's in four oxides.", "By symmetry, the optical modes are 21Ag + 21Bg, seen in Raman spectra alone; and 23Au + 22Bu, seen in infrared spectra alone.", "Only a few kinds of bond are examined in naming a mode's motion, so it may also stretch others.", "The lines are at their harmonic, transverse frequencies. Stability away from Γ wasn't calculated. Intensities are areas, averaged over directions and for a mole of the formula as it's written. A relative one has the largest as 100, and is null where symmetry forbids the line. Brackets give the direction of the field that is absorbed. Only the main shares of the kinetic energy are given.", "The remaining notes are on the crystal's structure and ground state.", "r²SCAN+U can choose the wrong magnetic order, or give one to a crystal that really has none.", "A U can give moments to a compound with one d electron that really has none, as it does the metal SrVO₃, and VO₂, whose ions really pair."], "values": {"infrared_active_lines": 45, "strongest_line_cm-1": 811, "its_intensity_km_per_mol": 3440, "total_intensity_km_per_mol": 16615, "highest_polar_longitudinal_frequency_cm-1": 1214, "lines": [{"frequency_cm-1": 109, "symmetry": "Bg", "relative_intensity": null, "raman_active": true, "kinetic_energy": "O 93%"}, {"frequency_cm-1": 110, "symmetry": "Au (∥ b)", "relative_intensity": 0, "raman_active": false, "kinetic_energy": "O 62%, V 26%"}, {"frequency_cm-1": 125, "symmetry": "Ag", "relative_intensity": null, "raman_active": true, "kinetic_energy": "O 82%, V 18%"}, {"frequency_cm-1": 145, "symmetry": "Au (∥ b)", "relative_intensity": 0, "raman_active": false, "kinetic_energy": "O 49%, V 31%"}, {"frequency_cm-1": 151, "symmetry": "Ag", "relative_intensity": null, "raman_active": true, "kinetic_energy": "O 52%, V 38%"}, {"frequency_cm-1": 157, "symmetry": "Bg", "relative_intensity": null, "raman_active": true, "kinetic_energy": "O 50%, V 28%, P 22%"}, {"frequency_cm-1": 164, "symmetry": "Ag", "relative_intensity": null, "raman_active": true, "kinetic_energy": "O 61%, V 24%"}, {"frequency_cm-1": 168, "symmetry": "Bu (⊥ b)", "relative_intensity": 0, "raman_active": false, "kinetic_energy": "O 56%, V 31%"}, {"frequency_cm-1": 191, "symmetry": "Au (∥ b)", "relative_intensity": 0, "raman_active": false, "kinetic_energy": "O 44%, Mg 35%"}, {"frequency_cm-1": 194, "symmetry": "Bg", "relative_intensity": null, "raman_active": true, "kinetic_energy": "O 71%, V 20%"}, {"frequency_cm-1": 200, "symmetry": "Ag", "relative_intensity": null, "raman_active": true, "kinetic_energy": "O 56%, P 24%, V 20%"}, {"frequency_cm-1": 203, "symmetry": "Au (∥ b)", "relative_intensity": 0, "raman_active": false, "kinetic_energy": "O 56%, Mg 19%, P 15%"}, {"frequency_cm-1": 204, "symmetry": "Bu (⊥ b)", "relative_intensity": 0, "raman_active": false, "kinetic_energy": "O 68%, Mg 17%"}, {"frequency_cm-1": 211, "symmetry": "Bg", "relative_intensity": null, "raman_active": true, "kinetic_energy": "O 73%, V 23%"}, {"frequency_cm-1": 216, "symmetry": "Bu (⊥ b)", "relative_intensity": 9, "raman_active": false, "kinetic_energy": "O 69%, Mg 24%"}, {"frequency_cm-1": 216, "symmetry": "Bg", "relative_intensity": null, "raman_active": true, "kinetic_energy": "O 71%, P 26%"}, {"frequency_cm-1": 216, "symmetry": "Au (∥ b)", "relative_intensity": 0, "raman_active": false, "kinetic_energy": "O 69%, Mg 23%"}, {"frequency_cm-1": 235, "symmetry": "Bu (⊥ b)", "relative_intensity": 3, "raman_active": false, "kinetic_energy": "O 64%, Mg 16%"}, {"frequency_cm-1": 250, "symmetry": "Ag", "relative_intensity": null, "raman_active": true, "kinetic_energy": "O 75%"}, {"frequency_cm-1": 254, "symmetry": "Au (∥ b)", "relative_intensity": 0, "raman_active": false, "kinetic_energy": "O 77%, V 17%"}, {"frequency_cm-1": 255, "symmetry": "Bg", "relative_intensity": null, "raman_active": true, "kinetic_energy": "V 58%, O 38%"}, {"frequency_cm-1": 255, "symmetry": "Bu (⊥ b)", "relative_intensity": 2, "raman_active": false, "kinetic_energy": "O 55%, Mg 32%"}, {"frequency_cm-1": 269, "symmetry": "Bg", "relative_intensity": null, "raman_active": true, "kinetic_energy": "O 84%"}, {"frequency_cm-1": 270, "symmetry": "Ag", "relative_intensity": null, "raman_active": true, "kinetic_energy": "V 54%, O 43%"}, {"frequency_cm-1": 271, "symmetry": "Ag", "relative_intensity": null, "raman_active": true, "kinetic_energy": "O 85%"}, {"frequency_cm-1": 281, "symmetry": "Bu (⊥ b)", "relative_intensity": 2, "raman_active": false, "kinetic_energy": "O 54%, V 25%"}, {"frequency_cm-1": 288, "symmetry": "Au (∥ b)", "relative_intensity": 0, "raman_active": false, "kinetic_energy": "O 51%, Mg 38%"}, {"frequency_cm-1": 301, "symmetry": "Au (∥ b)", "relative_intensity": 0, "raman_active": false, "kinetic_energy": "O 61%, Mg 28%"}, {"frequency_cm-1": 307, "symmetry": "Ag", "relative_intensity": null, "raman_active": true, "kinetic_energy": "O 71%, P 25%"}, {"frequency_cm-1": 311, "symmetry": "Au (∥ b)", "relative_intensity": 2, "raman_active": false, "kinetic_energy": "O 88%"}, {"frequency_cm-1": 317, "symmetry": "Bu (⊥ b)", "relative_intensity": 6, "raman_active": false, "kinetic_energy": "O 70%"}, {"frequency_cm-1": 327, "symmetry": "Bg", "relative_intensity": null, "raman_active": true, "kinetic_energy": "O 81%"}, {"frequency_cm-1": 331, "symmetry": "Bu (⊥ b)", "relative_intensity": 1, "raman_active": false, "kinetic_energy": "O 56%, Mg 36%"}, {"frequency_cm-1": 337, "symmetry": "Ag", "relative_intensity": null, "raman_active": true, "kinetic_energy": "O 80%, V 17%"}, {"frequency_cm-1": 343, "symmetry": "Bg", "relative_intensity": null, "raman_active": true, "kinetic_energy": "O 92%"}, {"frequency_cm-1": 351, "symmetry": "Bu (⊥ b)", "relative_intensity": 12, "raman_active": false, "kinetic_energy": "O 47%, V 31%"}, {"frequency_cm-1": 362, "symmetry": "Bg", "relative_intensity": null, "raman_active": true, "kinetic_energy": "V 49%, O 49%"}, {"frequency_cm-1": 365, "symmetry": "Bu (⊥ b)", "relative_intensity": 2, "raman_active": false, "kinetic_energy": "O 71%"}, {"frequency_cm-1": 367, "symmetry": "Ag", "relative_intensity": null, "raman_active": true, "kinetic_energy": "O 71%, V 20%"}, {"frequency_cm-1": 376, "symmetry": "Au (∥ b)", "relative_intensity": 3, "raman_active": false, "kinetic_energy": "O 45%, Mg 28%, V 21%"}, {"frequency_cm-1": 379, "symmetry": "Bu (⊥ b)", "relative_intensity": 25, "raman_active": false, "kinetic_energy": "O 56%, Mg 21%, V 20%"}, {"frequency_cm-1": 392, "symmetry": "Au (∥ b)", "relative_intensity": 5, "raman_active": false, "kinetic_energy": "O 70%, V 21%"}, {"frequency_cm-1": 400, "symmetry": "Ag", "relative_intensity": null, "raman_active": true, "kinetic_energy": "O 98%"}, {"frequency_cm-1": 409, "symmetry": "Bu (⊥ b)", "relative_intensity": 3, "raman_active": false, "kinetic_energy": "Mg 52%, O 44%"}, {"frequency_cm-1": 414, "symmetry": "Ag", "relative_intensity": null, "raman_active": true, "kinetic_energy": "O 70%, V 30%"}, {"frequency_cm-1": 415, "symmetry": "Au (∥ b)", "relative_intensity": 6, "raman_active": false, "kinetic_energy": "O 70%, V 17%"}, {"frequency_cm-1": 417, "symmetry": "Bg", "relative_intensity": null, "raman_active": true, "kinetic_energy": "O 68%, V 30%"}, {"frequency_cm-1": 424, "symmetry": "Bu (⊥ b)", "relative_intensity": 29, "raman_active": false, "kinetic_energy": "O 73%, V 23%"}, {"frequency_cm-1": 426, "symmetry": "Bg", "relative_intensity": null, "raman_active": true, "kinetic_energy": "O 89%"}, {"frequency_cm-1": 433, "symmetry": "Au (∥ b)", "relative_intensity": 20, "raman_active": false, "kinetic_energy": "V 49%, O 41%"}, {"frequency_cm-1": 446, "symmetry": "Au (∥ b)", "relative_intensity": 0, "raman_active": false, "kinetic_energy": "O 46%, Mg 43%"}, {"frequency_cm-1": 462, "symmetry": "Ag", "relative_intensity": null, "raman_active": true, "kinetic_energy": "O 95%"}, {"frequency_cm-1": 467, "symmetry": "Au (∥ b)", "relative_intensity": 5, "raman_active": false, "kinetic_energy": "O 78%"}, {"frequency_cm-1": 479, "symmetry": "Bg", "relative_intensity": null, "raman_active": true, "kinetic_energy": "O 82%"}, {"frequency_cm-1": 485, "symmetry": "Bu (⊥ b)", "relative_intensity": 4, "raman_active": false, "kinetic_energy": "O 73%"}, {"frequency_cm-1": 562, "symmetry": "Au (∥ b)", "relative_intensity": 0, "raman_active": false, "kinetic_energy": "O 60%, P 27%"}, {"frequency_cm-1": 563, "symmetry": "Bg", "relative_intensity": null, "raman_active": true, "kinetic_energy": "O 64%, P 32%"}, {"frequency_cm-1": 565, "symmetry": "Ag", "relative_intensity": null, "raman_active": true, "kinetic_energy": "O 65%, P 26%"}, {"frequency_cm-1": 585, "symmetry": "Bu (⊥ b)", "relative_intensity": 0, "raman_active": false, "kinetic_energy": "O 53%, P 23%"}, {"frequency_cm-1": 611, "symmetry": "Bu (⊥ b)", "relative_intensity": 3, "raman_active": false, "kinetic_energy": "O 60%, P 30%"}, {"frequency_cm-1": 615, "symmetry": "Ag", "relative_intensity": null, "raman_active": true, "kinetic_energy": "O 63%, P 27%"}, {"frequency_cm-1": 621, "symmetry": "Au (∥ b)", "relative_intensity": 0, "raman_active": false, "kinetic_energy": "O 65%, P 31%"}, {"frequency_cm-1": 626, "symmetry": "Bg", "relative_intensity": null, "raman_active": true, "kinetic_energy": "O 69%, P 29%"}, {"frequency_cm-1": 631, "symmetry": "Ag", "relative_intensity": null, "raman_active": true, "kinetic_energy": "O 68%, P 26%"}, {"frequency_cm-1": 633, "symmetry": "Bu (⊥ b)", "relative_intensity": 0, "raman_active": false, "kinetic_energy": "O 70%, P 24%"}, {"frequency_cm-1": 634, "symmetry": "Au (∥ b)", "relative_intensity": 4, "raman_active": false, "kinetic_energy": "O 65%, P 26%"}, {"frequency_cm-1": 653, "symmetry": "Bg", "relative_intensity": null, "raman_active": true, "kinetic_energy": "O 67%, P 22%"}, {"frequency_cm-1": 811, "symmetry": "Bu (⊥ b)", "relative_intensity": 100, "raman_active": false, "kinetic_energy": "O 81%, V 17%"}, {"frequency_cm-1": 812, "symmetry": "Ag", "relative_intensity": null, "raman_active": true, "kinetic_energy": "O 81%, V 16%"}, {"frequency_cm-1": 914, "symmetry": "Bg", "relative_intensity": null, "raman_active": true, "kinetic_energy": "O 70%, V 19%"}, {"frequency_cm-1": 917, "symmetry": "Au (∥ b)", "relative_intensity": 0, "raman_active": false, "kinetic_energy": "O 72%, V 23%"}, {"frequency_cm-1": 975, "symmetry": "Ag", "relative_intensity": null, "raman_active": true, "kinetic_energy": "O 62%, P 38%", "motion": "stretches P–O"}, {"frequency_cm-1": 982, "symmetry": "Au (∥ b)", "relative_intensity": 37, "raman_active": false, "kinetic_energy": "O 62%, P 38%", "motion": "stretches P–O"}, {"frequency_cm-1": 982, "symmetry": "Bu (⊥ b)", "relative_intensity": 42, "raman_active": false, "kinetic_energy": "O 74%, P 26%", "motion": "stretches P–O"}, {"frequency_cm-1": 998, "symmetry": "Bg", "relative_intensity": null, "raman_active": true, "kinetic_energy": "O 67%, P 31%", "motion": "stretches P–O"}, {"frequency_cm-1": 1005, "symmetry": "Bu (⊥ b)", "relative_intensity": 78, "raman_active": false, "kinetic_energy": "O 63%, P 36%", "motion": "stretches P–O"}, {"frequency_cm-1": 1006, "symmetry": "Au (∥ b)", "relative_intensity": 7, "raman_active": false, "kinetic_energy": "O 70%, P 29%", "motion": "stretches P–O"}, {"frequency_cm-1": 1020, "symmetry": "Bg", "relative_intensity": null, "raman_active": true, "kinetic_energy": "O 83%", "motion": "stretches P–O"}, {"frequency_cm-1": 1022, "symmetry": "Ag", "relative_intensity": null, "raman_active": true, "kinetic_energy": "O 71%, P 27%", "motion": "stretches P–O"}, {"frequency_cm-1": 1038, "symmetry": "Ag", "relative_intensity": null, "raman_active": true, "kinetic_energy": "O 71%, P 29%", "motion": "stretches P–O"}, {"frequency_cm-1": 1045, "symmetry": "Au (∥ b)", "relative_intensity": 4, "raman_active": false, "kinetic_energy": "O 86%", "motion": "stretches P–O"}, {"frequency_cm-1": 1053, "symmetry": "Bu (⊥ b)", "relative_intensity": 25, "raman_active": false, "kinetic_energy": "O 86%", "motion": "stretches P–O"}, {"frequency_cm-1": 1058, "symmetry": "Bg", "relative_intensity": null, "raman_active": true, "kinetic_energy": "O 64%, P 36%", "motion": "stretches P–O"}, {"frequency_cm-1": 1065, "symmetry": "Ag", "relative_intensity": null, "raman_active": true, "kinetic_energy": "O 80%, P 19%", "motion": "stretches P–O"}, {"frequency_cm-1": 1112, "symmetry": "Bg", "relative_intensity": null, "raman_active": true, "kinetic_energy": "O 74%, P 24%", "motion": "stretches P–O"}, {"frequency_cm-1": 1144, "symmetry": "Au (∥ b)", "relative_intensity": 27, "raman_active": false, "kinetic_energy": "O 68%, P 31%", "motion": "stretches P–O"}, {"frequency_cm-1": 1157, "symmetry": "Bu (⊥ b)", "relative_intensity": 10, "raman_active": false, "kinetic_energy": "O 65%, P 34%", "motion": "stretches P–O"}]}, "structure": {"cell": {"a": 6.326, "b": 7.325, "c": 7.367, "beta": 90.28}, "sites": [["Mg", "2a", 0, 0, 0], ["V", "4e", 0.2588, 0.2197, 0.6702], ["P", "4e", 0.2503, 0.6211, 0.8741], ["O", "4e", 0.0582, 0.7489, 0.382], ["O", "4e", 0.2208, 0.0051, 0.2073], ["O", "4e", 0.2318, 0.1621, 0.8857], ["O", "4e", 0.2621, 0.508, 0.0471], ["O", "4e", 0.4438, 0.744, 0.8542]], "relaxed_in": "r²SCAN+U (U = 1 eV on V)", "starting_structure": "a guess, made by putting other elements into another crystal's structure, and relaxing or resizing it with learned potentials"}, "ground_state": {"method": "r²SCAN+U", "program": "dft", "energy_above_hull_meV_per_atom": 0, "magnetic_order": "antiferromagnetic"}, "notes_on_the_results": {"notes": ["The Born charges, as means over directions and each element's atoms, are 2.37 for Mg, 4.38 for V, 4.37 for P and −1.99 for O. A line's dipole needn't follow from the mean Born charges, since their principal values run from 3.28 to 5.70 for V and from −4.01 to −0.78 for O."]}, "run_times": {"this_property": ["r²SCAN+U finite-difference Γ-point phonons with their ground state (30 atoms, 48 k-points, spin-polarised): 56 min on 16 vCPUs (Intel Xeon).", "r²SCAN+U single point with Berry-phase polarisation, 46 runs (30 atoms, 80 k-points, spin-polarised): 33 s to 1.9 min each on 16 vCPUs, summing to 44 min.", "HSE06 single point (30 atoms, 16 k-points, spin-polarised): 9.0 min on 16 vCPUs (Intel Xeon).", "HSE06 DFPT permittivity and Born charges with their ground state (30 atoms, 16 k-points, further k-points of its own for the field's response, spin-polarised): 12 min on 32 vCPUs (Intel Xeon).", "Together these used 35 vCPU-hours."]}}